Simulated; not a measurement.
{"formula": "MgPdGa", "space_group": "P-6m2", "property": "orbital make-up of the electronic states", "method": {"name": "r²SCAN, with Löwdin's projections of the states", "program": "our DFT code", "known_error": "In our tests on 61 crystals, our DFT code and VASP agreed within 0.05 eV on a centre and 1 point on a share nine times in ten, but another choice of orbitals often changes a share by 10 to 60% of itself, and typically moves a centre by 0.1 eV, or by 0.3 for an early metal's d and 0.7 for a metal's p."}, "notes": ["Our DFT code projects the states on free atoms' orbitals, made orthogonal by Löwdin's method, and our own script averages over energy, so counts and shares are approximate.", "A shell's centre is the mean energy of the middle 80% of its filled states, over all its element's atoms, and its marks are the means around their 10% and 90% points. Its count includes its share of the bonds, so a formally empty shell has one too.", "Energies are from the Fermi level, and states are counted down to −12 eV, or −17 for Ga 4s and Ga 4p. A shell may have gaps between its marks, so its centre is a mean and needn't be a level. Weight in a distant band can pull a mark far out, and the centre too.", "Densities of states are of both spins, and are converged to about 5%, except beside narrow peaks and in dips. Those at the Fermi level are averaged over about 0.1 eV, so beside a steep edge they take in its tail.", "The rest of the states lies in shells that aren't named, such as most elements' outer s, or in no orbital, as between the atoms. Most metals' empty p shells aren't projected on, so their neighbours' counts and shares take in part of that weight."], "caution": "The crystal's structure or ground state is in some doubt; see the notes after the results.", "values": {"filled_shells": {"Pd 4d": {"electrons_per_atom": 9.4, "centre_eV": -3.54, "lower_mark_eV": -4.9, "upper_mark_eV": -2.2}, "Ga 4s": {"electrons_per_atom": 1.4, "centre_eV": -6.6, "lower_mark_eV": -9.1, "upper_mark_eV": -1.6}, "Ga 4p": {"electrons_per_atom": 2.7, "centre_eV": -3.35, "lower_mark_eV": -6.7, "upper_mark_eV": -0.6}}, "states_at_the_fermi_level_per_eV_per_atom": 0.26, "mean_states_per_eV_per_atom_in_ranges_from_the_fermi_level": {"−1.5 to 0 eV": 0.33, "−0.3 to 0 eV": 0.25, "0 to 0.3 eV": 0.3, "0 to 1.5 eV": 0.31}, "shares_at_the_fermi_level_percent": {"Ga 4p": 55, "Pd 4d": 21, "Ga 4s": 8, "the rest": 17}, "states_at_the_fermi_level_per_eV_per_atom_of_its_element": {"Pd 4d": 0.16, "Ga 4s": 0.06, "Ga 4p": 0.42}}, "structure": {"cell": {"a": 4.364, "c": 2.976}, "sites": [["Mg", "1a", 0, 0, 0], ["Pd", "1d", "1/3", "2/3", 0.5], ["Ga", "1f", "2/3", "1/3", 0.5]], "relaxed_in": "r²SCAN", "starting_structure": "a calculated one from the Alexandria database"}, "ground_state": {"method": "r²SCAN", "program": "our DFT code", "energy_above_hull_meV_per_atom": 34, "magnetic_order": "none"}, "notes_on_the_results": {"notes": ["Within 1.5 eV of the Fermi level the density of states, per eV and atom and averaged over about 0.1 eV, is highest (0.45) at the lower end of that range. Within 1.5 eV of the Fermi level it is lowest (0.25) at −0.10 eV.", "The remaining notes are on the crystal's structure and ground state.", "The crystal lies 34 meV per atom above another structure of this formula, one built by analogy with a form of LiPdGa, in space group Pnma."]}, "run_times": {"this_property": ["Our DFT code, r²SCAN single point with density of states (3 atoms, 972 k-points, 6,358-point k-mesh for the density of states): 34 s on 4 vCPUs (Intel Xeon)."]}}